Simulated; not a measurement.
{"material": "NiAl(110) on Na₂O(111) (antifluorite structure)", "family": "metal films on ceramics with which they would react", "design": {"metal": "NiAl(110)", "substrate": "Na2O(111)"}, "interface": "NiAl(110) on Na₂O(111) (antifluorite structure)", "metal_structure": "caesium chloride", "model": "A clean film on a clean face, at 0 K. It is strained to a common cell with at least six of its atoms to a layer, and never to a smaller one or a multiple of that, even where the two lattices match, so it usually meets the face at many different sites. The work of adhesion is the work to part them, or twice the metal's surface energy if that is less. The contact angle follows from it by the Young–Dupré equation.", "method": "r²SCAN+rVV10 with PAW at 450 eV, in the DFT code. The learned potential PET-MAD searched for the face's reconstruction and the film's placing, and DFT relaxed the lowest that it found, with the ceramic's lower half held and the film's outer layers rigid. There is no dipole correction. Each material's crystal and surface energy, and an insulator's band edges, were calculated once beforehand, and aren't among this design's timed runs.", "check_against_measurements": {"summary": "This method failed its check. On 45 pairs that would react, changes in the work of adhesion were 1.3 J/m² from those of liquid drops, mostly read at second hand, where 0.45 was allowed and predicting none gives 0.94. Under half of the large changes had the right sign. The drops' works were divided by 0.78, for temperature. A real drop lies on the products of its reaction, while this film lies on the unreacted crystal. The angle was not scored, and the height and any barrier are unchecked.", "properties": {}}, "warnings": ["The film is perfectly ordered, and none of its elements is let gather at a face. Its contact angle is only formal."], "work_of_adhesion_J_per_m2": 0.49, "work_to_part_J_per_m2": 0.49, "work_to_part_before_sides_relax_J_per_m2": 0.55, "work_to_part_by_PET_MAD_J_per_m2": 0.37, "given_back_as_sides_relax_J_per_m2": {"film": 0.01, "ceramic": 0.05}, "contact_angle_degrees": 139, "metal_surface_energy_J_per_m2": 2.0, "ceramic_surface_energy_mean_of_both_faces_J_per_m2": 0.49, "first_layer_above_highest_ceramic_atom_angstrom": 2.95, "first_layer_to_nearest_ceramic_atom": {"Al–Na": {"least_angstrom": 3.13, "mean_angstrom": 3.32, "film_atoms": 8, "film_atoms_near_the_least": 8, "near_means_within_angstrom": 0.35}, "Al–O": {"least_angstrom": 3.86, "mean_angstrom": 4.16, "film_atoms": 8, "film_atoms_near_the_least": 5, "near_means_within_angstrom": 0.35}, "Ni–Na": {"least_angstrom": 3.09, "mean_angstrom": 3.37, "film_atoms": 8, "film_atoms_near_the_least": 5, "near_means_within_angstrom": 0.35}, "Ni–O": {"least_angstrom": 4.08, "mean_angstrom": 4.3, "film_atoms": 8, "film_atoms_near_the_least": 6, "near_means_within_angstrom": 0.35}}, "in_the_top_angstrom_of_a_cell_of_the_bare_face": "1 Na and 1 O", "area_angstrom2": 91.0, "film_principal_strains": [0.0484, -0.0607], "angle_as_laid_between_film_shortest_in_plane_bond_and_face_shortest_repeat_degrees": 4.7, "k_mesh": [4, 2, 1], "electron_barrier_with_HSE06_edges_eV": 2.56, "ceramic_HSE06_gap_on_its_mesh_eV": 3.55, "barrier_range_over_the_middle_atoms_eV": 0.13, "barrier_definition": "The bulk's HSE06 conduction edge, lined up on the electrostatic potential at the slab's middle atoms, less the slab's r²SCAN+rVV10 Fermi level. The range is the span of those atoms' line-ups. That span is between single sites of a thin, relaxed slab, and isn't the mean's error. In 173 test designs the innermost atoms alone moved the mean by at most about 0.25 eV.", "bulk_HSE06_and_r2SCAN_edges_seconds_on_16_CPUs": 11, "crystals": ["Na₂O is indexed in Fm-3m, with a = 5.478 Å, as DFT relaxed it. It started from the Crystallography Open Database's entry 1010876, which PET-MAD relaxed first.", "NiAl is indexed in Pm-3m, with a = 2.857 Å, as DFT relaxed it. It started from the Crystallography Open Database's entry 9008802, which PET-MAD relaxed first."], "structure_relaxed_by_PET_MAD": {"cell_angstrom": [[5.81, 3.354, 0.0], [-9.684, 10.063, 0.0], [0.0, 0.0, 28.28]], "elements": ["Na", "Na", "Na", "Na", "Na", "Na", "Na", "O", "O", "O", "O", "O", "O", "O", "Na", "Na", "Na", "Na", "Na", "Na", "Na", "Na", "Na", "Na", "Na", "Na", "Na", "Na", "O", "O", "O", "O", "O", "O", "O", "Na", "Na", "Na", "Na", "Na", "Na", "Na", "Na", "Na", "Na", "Na", "Na", "Na", "Na", "O", "O", "O", "O", "O", "O", "O", "Na", "Na", "Na", "Na", "Na", "Na", "Na", "Al", "Al", "Al", "Al", "Al", "Al", "Al", "Al", "Ni", "Ni", "Ni", "Ni", "Ni", "Ni", "Ni", "Ni", "Al", "Al", "Al", "Al", "Al", "Al", "Al", "Al", "Ni", "Ni", "Ni", "Ni", "Ni", "Ni", "Ni", "Ni", "Al", "Al", "Al", "Al", "Al", "Al", "Al", "Al", "Ni", "Ni", "Ni", "Ni", "Ni", "Ni", "Ni", "Ni", "Al", "Al", "Al", "Al", "Al", "Al", "Al", "Al", "Ni", "Ni", "Ni", "Ni", "Ni", "Ni", "Ni", "Ni"], "positions_angstrom": [[-7.748, 8.944, 5.5], [-0.001, 8.944, 5.5], [-3.875, 8.944, 5.5], [1.935, 5.589, 5.5], [-1.938, 5.589, 5.5], [-5.812, 12.298, 5.5], [-0.001, 2.235, 5.5], [-3.875, 11.18, 6.307], [-1.938, 7.826, 6.307], [-5.812, 7.826, 6.307], [-0.001, 4.471, 6.307], [-3.875, 4.471, 6.307], [-7.748, 11.18, 6.307], [3.872, 4.471, 6.307], [-5.812, 10.062, 7.095], [-3.875, 6.707, 7.095], [-1.938, 10.062, 7.095], [-1.938, 3.353, 7.095], [-0.002, 6.707, 7.095], [-3.875, 13.416, 7.095], [1.935, 3.353, 7.095], [-3.874, 11.181, 8.681], [-1.937, 7.827, 8.681], [-5.81, 7.827, 8.681], [-0.0, 4.472, 8.681], [-3.874, 4.472, 8.681], [-7.747, 11.181, 8.681], [3.873, 4.472, 8.681], [-5.81, 10.064, 9.472], [-3.873, 6.709, 9.472], [-1.937, 10.064, 9.472], [-1.937, 3.354, 9.472], [0.0, 6.709, 9.472], [0.0, 0.0, 9.472], [1.937, 3.354, 9.472], [-7.751, 8.945, 10.276], [0.022, 8.929, 10.312], [-3.866, 8.938, 10.286], [1.929, 5.595, 10.325], [-1.92, 5.58, 10.326], [-5.826, 12.302, 10.286], [-0.014, 2.245, 10.307], [-5.81, 10.063, 11.862], [-3.843, 6.723, 11.933], [-1.912, 10.074, 11.868], [-1.955, 3.336, 11.996], [0.003, 6.709, 12.013], [-3.891, 13.409, 11.873], [1.916, 3.343, 11.937], [-7.75, 8.939, 12.578], [0.016, 8.986, 12.644], [-3.859, 8.974, 12.589], [1.925, 5.565, 12.692], [-1.935, 5.595, 12.68], [-5.821, 12.27, 12.602], [-0.012, 2.192, 12.653], [-3.857, 11.183, 13.503], [-1.931, 7.977, 13.65], [-5.792, 7.904, 13.556], [-0.011, 4.407, 13.698], [-3.867, 4.55, 13.71], [1.914, 1.036, 13.54], [3.874, 4.346, 13.639], [1.337, 10.24, 16.58], [-1.336, 10.661, 16.581], [-5.685, 19.866, 16.558], [-3.508, 15.296, 16.533], [1.816, 14.442, 16.645], [-6.169, 15.726, 16.591], [-0.836, 14.873, 16.582], [-3.021, 19.48, 16.559], [2.911, 12.123, 16.689], [0.241, 12.545, 16.687], [-0.244, 8.353, 16.678], [-1.93, 17.178, 16.692], [-2.418, 12.983, 16.675], [-4.589, 17.594, 16.723], [-5.077, 13.409, 16.695], [-7.264, 18.004, 16.726], [1.575, 12.338, 18.684], [-1.088, 12.762, 18.677], [4.238, 11.916, 18.677], [-3.259, 17.372, 18.691], [-3.745, 13.182, 18.68], [-5.928, 17.791, 18.703], [-0.599, 16.957, 18.685], [-8.601, 18.212, 18.69], [2.665, 10.03, 18.715], [0.0, 10.451, 18.719], [-4.356, 19.674, 18.716], [-2.177, 15.07, 18.715], [-2.655, 10.871, 18.732], [-4.83, 15.487, 18.714], [0.482, 14.65, 18.73], [-7.504, 15.905, 18.716], [1.335, 10.244, 20.759], [-1.328, 10.663, 20.759], [-5.686, 19.888, 20.759], [-3.507, 15.275, 20.759], [1.819, 14.437, 20.759], [-6.17, 15.695, 20.759], [-0.844, 14.856, 20.759], [-3.023, 19.468, 20.759], [2.909, 12.13, 20.759], [0.246, 12.55, 20.759], [-0.239, 8.357, 20.759], [-1.933, 17.162, 20.759], [-2.417, 12.969, 20.759], [-4.596, 17.582, 20.759], [-5.08, 13.388, 20.759], [-7.259, 18.001, 20.759], [1.577, 12.34, 22.78], [-1.086, 12.76, 22.78], [4.24, 11.921, 22.78], [-3.265, 17.372, 22.78], [-3.749, 13.179, 22.78], [-5.928, 17.791, 22.78], [-0.602, 16.953, 22.78], [-8.591, 18.21, 22.78], [2.666, 10.034, 22.78], [0.004, 10.453, 22.78], [-4.354, 19.678, 22.78], [-2.175, 15.066, 22.78], [-2.66, 10.872, 22.78], [-4.838, 15.485, 22.78], [0.488, 14.646, 22.78], [-7.501, 15.904, 22.78]]}, "structure_relaxed_by_DFT": {"cell_angstrom": [[5.81, 3.354, 0.0], [-9.684, 10.063, 0.0], [0.0, 0.0, 28.28]], "elements": ["Na", "Na", "Na", "Na", "Na", "Na", "Na", "O", "O", "O", "O", "O", "O", "O", "Na", "Na", "Na", "Na", "Na", "Na", "Na", "Na", "Na", "Na", "Na", "Na", "Na", "Na", "O", "O", "O", "O", "O", "O", "O", "Na", "Na", "Na", "Na", "Na", "Na", "Na", "Na", "Na", "Na", "Na", "Na", "Na", "Na", "O", "O", "O", "O", "O", "O", "O", "Na", "Na", "Na", "Na", "Na", "Na", "Na", "Al", "Al", "Al", "Al", "Al", "Al", "Al", "Al", "Ni", "Ni", "Ni", "Ni", "Ni", "Ni", "Ni", "Ni", "Al", "Al", "Al", "Al", "Al", "Al", "Al", "Al", "Ni", "Ni", "Ni", "Ni", "Ni", "Ni", "Ni", "Ni", "Al", "Al", "Al", "Al", "Al", "Al", "Al", "Al", "Ni", "Ni", "Ni", "Ni", "Ni", "Ni", "Ni", "Ni", "Al", "Al", "Al", "Al", "Al", "Al", "Al", "Al", "Ni", "Ni", "Ni", "Ni", "Ni", "Ni", "Ni", "Ni"], "positions_angstrom": [[-7.748, 8.944, 5.5], [-0.001, 8.944, 5.5], [-3.875, 8.944, 5.5], [1.935, 5.589, 5.5], [-1.938, 5.589, 5.5], [-5.812, 12.298, 5.5], [-0.001, 2.235, 5.5], [-3.875, 11.18, 6.307], [-1.938, 7.826, 6.307], [-5.812, 7.826, 6.307], [-0.001, 4.471, 6.307], [-3.875, 4.471, 6.307], [-7.748, 11.18, 6.307], [3.872, 4.471, 6.307], [-5.812, 10.062, 7.095], [-3.875, 6.707, 7.095], [-1.938, 10.062, 7.095], [-1.938, 3.353, 7.095], [-0.002, 6.707, 7.095], [-3.875, 13.416, 7.095], [1.935, 3.353, 7.095], [-3.874, 11.181, 8.681], [-1.937, 7.827, 8.681], [-5.81, 7.827, 8.681], [-0.0, 4.472, 8.681], [-3.874, 4.472, 8.681], [-7.747, 11.181, 8.681], [3.873, 4.472, 8.681], [-5.81, 10.064, 9.472], [-3.873, 6.709, 9.472], [-1.937, 10.064, 9.472], [-1.937, 3.354, 9.472], [0.0, 6.709, 9.472], [0.0, 0.0, 9.472], [1.937, 3.354, 9.472], [-7.751, 8.946, 10.249], [0.014, 8.941, 10.279], [-3.868, 8.941, 10.259], [1.935, 5.595, 10.292], [-1.928, 5.59, 10.293], [-5.822, 12.302, 10.259], [-0.01, 2.241, 10.28], [-5.81, 10.063, 11.843], [-3.85, 6.719, 11.911], [-1.915, 10.075, 11.856], [-1.948, 3.347, 11.947], [0.008, 6.713, 11.951], [-3.889, 13.411, 11.86], [1.918, 3.346, 11.907], [-7.749, 8.94, 12.578], [0.017, 8.98, 12.634], [-3.861, 8.968, 12.59], [1.932, 5.58, 12.684], [-1.928, 5.607, 12.672], [-5.824, 12.272, 12.6], [-0.01, 2.206, 12.655], [-3.869, 11.184, 13.483], [-1.929, 7.938, 13.596], [-5.795, 7.9, 13.532], [-0.009, 4.426, 13.644], [-3.867, 4.513, 13.654], [1.925, 1.05, 13.515], [3.869, 4.373, 13.587], [1.334, 10.24, 16.539], [-1.338, 10.662, 16.54], [-5.687, 19.866, 16.523], [-3.511, 15.286, 16.486], [1.817, 14.437, 16.609], [-6.172, 15.715, 16.565], [-0.834, 14.867, 16.547], [-3.017, 19.473, 16.504], [2.909, 12.124, 16.664], [0.242, 12.546, 16.67], [-0.243, 8.354, 16.653], [-1.933, 17.168, 16.672], [-2.418, 12.979, 16.653], [-4.589, 17.585, 16.697], [-5.08, 13.401, 16.675], [-7.266, 18.005, 16.708], [1.575, 12.337, 18.65], [-1.089, 12.764, 18.644], [4.237, 11.915, 18.643], [-3.26, 17.375, 18.656], [-3.745, 13.185, 18.646], [-5.928, 17.79, 18.667], [-0.6, 16.961, 18.652], [-8.603, 18.211, 18.656], [2.665, 10.028, 18.666], [-0.0, 10.449, 18.669], [-4.357, 19.674, 18.666], [-2.18, 15.075, 18.664], [-2.654, 10.871, 18.683], [-4.829, 15.49, 18.667], [0.48, 14.655, 18.684], [-7.506, 15.909, 18.672], [1.334, 10.246, 20.718], [-1.329, 10.665, 20.718], [-5.687, 19.89, 20.718], [-3.508, 15.278, 20.718], [1.818, 14.439, 20.718], [-6.171, 15.697, 20.718], [-0.845, 14.858, 20.718], [-3.024, 19.471, 20.718], [2.908, 12.133, 20.718], [0.244, 12.552, 20.718], [-0.24, 8.359, 20.718], [-1.934, 17.165, 20.718], [-2.418, 12.971, 20.718], [-4.597, 17.584, 20.718], [-5.082, 13.391, 20.718], [-7.26, 18.003, 20.718], [1.576, 12.342, 22.739], [-1.087, 12.762, 22.739], [4.239, 11.923, 22.739], [-3.266, 17.374, 22.739], [-3.75, 13.181, 22.739], [-5.929, 17.794, 22.739], [-0.603, 16.955, 22.739], [-8.592, 18.213, 22.739], [2.665, 10.036, 22.739], [0.002, 10.456, 22.739], [-4.355, 19.68, 22.739], [-2.176, 15.068, 22.739], [-2.661, 10.875, 22.739], [-4.839, 15.487, 22.739], [0.487, 14.649, 22.739], [-7.502, 15.907, 22.739]]}, "notes_on_the_results": {"warnings": ["The ceramic's top, from which the height is taken, is at its highest Na, and 0.21 Å above the bare face's. Of the atoms in its outer 1 Å, 4 of 7 Na have risen by 0.14 to 0.21 Å. The rest have kept their heights within 0.1 Å.", "By PET-MAD's energies of known phases, these two would react, by 0.21 eV an atom. This is their contact before any new phase has grown."]}, "run_times": ["search of a film's placings with PET-MAD (127 atoms): 90 s on 16 vCPUs (AMD EPYC).", "r²SCAN+rVV10 relaxation of a slab, 5 runs (63 to 127 atoms): 28 to 354 s each on 16 vCPUs (AMD EPYC, Intel Xeon).", "r²SCAN+rVV10 levels of a slab (127 atoms): 263 s on 16 vCPUs (Intel Xeon)."]}